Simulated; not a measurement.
{"formula": "La4IrPtSe2", "space_group": "P2/m", "property": "relaxed structure and formation energy", "method": {"name": "r²SCAN+rVV10", "program": "our DFT code"}, "notes": ["A learned potential took the relaxation's first steps, and DFT finished it. No distortion of lower symmetry was looked for, except any that an order of spins or orbitals brings, so the crystal may be unstable against one.", "The values with spin–orbit coupling rest on a further run, with no atom moved. All the others leave it out. In our tests on six compounds, our DFT code and VASP differed by 0.01 eV per atom on average in the coupling's effect on the formation energy.", "The hull is built from a list of measured and predicted phases of these elements, in the same method. Most of those were relaxed by a learned potential and then loosely by DFT, which in a few left the potential's cell as it was.", "In our tests the cohesive energies of 22 transition metals missed by 0.4 eV per atom on average, and a compound carries its elements' errors in proportion.", "The states at the Fermi level are averaged over about 0.1 eV.", "A label such as La1 counts that element's sites, in the structure's order.", "Our list of phases has no other structure of this formula, so none was compared."], "values": {"formation_energy_eV_per_atom": -1.599, "energy_above_hull_meV_per_atom": 43, "cohesive_energy_eV_per_atom": 6.1, "band_gap_eV": 0.0, "states_at_fermi_level_per_eV_per_atom": 0.7, "unenhanced_sommerfeld_coefficient_mJ_per_K2_per_mol_of_atoms": 1.65, "density_g_per_cm3": 8.21, "volume_Å3_per_atom": 27.82, "magnetic_order": "none", "formation_energy_with_spin_orbit_eV_per_atom": -1.577, "band_gap_with_spin_orbit_eV": 0.0, "states_at_fermi_level_with_spin_orbit_per_eV_per_atom": 0.71, "dimensions_of_bonding": 3, "is_polar": false, "nearest_neighbours_Å": {"La–Ir": 2.89, "La–Pt": 2.96, "La–Se": 3.11}, "neighbours": {"La1": "1 Ir at 2.89 Å, 2 Pt at 2.96 Å and 3 Se (2 at 3.12 and 1 at 3.17 Å)", "La2": "2 Ir at 2.92 Å, 1 Pt at 2.96 Å and 3 Se (1 at 3.11 and 2 at 3.16 Å)", "Ir": "6 La (2 at 2.89 and 4 at 2.92 Å) [octahedron]", "Pt": "6 La at 2.96 Å [octahedron]", "Se1": "6 La (2 at 3.11 and 4 at 3.12 Å) [SeLa₆ octahedron, angles 82 to 98°]", "Se2": "6 La (4 at 3.16 and 2 at 3.17 Å) [SeLa₆ octahedron, angles 83 to 97°]"}, "lowest_mixture_of_other_formulas": [{"formula": "La6IrSe5", "space_group": "C2/m", "share_of_atoms": 0.6, "formation_energy_eV_per_atom": -2.033, "structure_is_from": "Alexandria"}, {"formula": "La2IrPt", "space_group": "P-3m1", "share_of_atoms": 0.3, "formation_energy_eV_per_atom": -0.995, "structure_is_by_analogy": true}, {"formula": "LaPt", "space_group": "Cmcm", "share_of_atoms": 0.1, "formation_energy_eV_per_atom": -1.237, "structure_is_from": "the Materials Project"}], "energy_above_that_mixture_meV_per_atom": 43}, "structure": {"cell": {"a": 7.24, "b": 4.175, "c": 7.736, "beta": 107.86}, "sites": [["La", "2m", 0.2499, 0, 0.7721], ["La", "2n", 0.2375, 0.5, 0.227], ["Ir", "1a", 0, 0, 0], ["Pt", "1e", 0.5, 0.5, 0], ["Se", "1f", 0, 0.5, 0.5], ["Se", "1g", 0.5, 0, 0.5]], "relaxed_in": "r²SCAN+rVV10", "before_relaxation": {"source": "a calculated one from the Alexandria database", "space_group": "P2/m", "cell": {"a": 7.28, "b": 4.204, "c": 7.78, "beta": 108.12}, "sites": [["La", "2m", 0.2509, 0, 0.7713], ["La", "2n", 0.2365, 0.5, 0.2275], ["Ir", "1a", 0, 0, 0], ["Pt", "1e", 0.5, 0.5, 0], ["Se", "1f", 0, 0.5, 0.5], ["Se", "1g", 0.5, 0, 0.5]]}}, "notes_on_the_results": {"notes": ["Through its 3 Se, each La shares edges with 3 La, and corners with 9 La (La–Se–La 82 to 180°). That count leaves out Ir and Pt.", "The formation energy is relative to double hcp La, fcc Ir, fcc Pt and trigonal Se.", "No lower state came from starting with parallel or opposed spins. The relaxation ended with a net 0.21 μB in its cell of 8 atoms, which counts as only a trace, so the final run had no spin."], "on_the_method": {"known_error": "On compounds with a large volume per atom in our tests, it missed measured formation enthalpies by 0.06 eV per atom and volumes by 1.7% on average. Its competing phases and elements may have used any of our builds. Put on one zero, their energies agreed within 0.13 meV per atom in nine of ten, but about one magnetic run in fifty ended in another state."}}, "run_times": {"relaxation_and_ground_state": ["The learned potential PET-MAD, first guess at the structure, which DFT may not use (8 atoms): 9 s on 4 vCPUs (AMD EPYC).", "Our DFT code, r²SCAN+rVV10 single point, 3 runs (8 atoms): from 14 s (144 k-points, light settings) to 17 s (48 k-points, spin-polarised) on 4 vCPUs (AMD EPYC), summing to 46 s.", "Our DFT code, r²SCAN+rVV10 single point, 9 runs: from 10 s (8 atoms, 144 k-points, spin-polarised, light settings) to 20 s (16 atoms, 72 k-points, spin-polarised, light settings) on 16 vCPUs (AMD EPYC), summing to 2.1 min.", "Our DFT code, r²SCAN+rVV10 relaxation (8 atoms, 168 k-points, spin-polarised, 6 steps): 37 s on 16 vCPUs (AMD EPYC).", "Our DFT code, r²SCAN+rVV10 single point with band energies (8 atoms, 200 k-points, bands at 295 k-points): 14 s on 16 vCPUs (AMD EPYC).", "Our DFT code, r²SCAN+rVV10 single point with density of states (8 atoms, 96 k-points, 768-point k-mesh for the density of states): 17 s on 16 vCPUs (AMD EPYC).", "Our DFT code, r²SCAN+rVV10+SOC single point with density of states (8 atoms, 96 k-points, 768-point k-mesh for the density of states): 47 s on 16 vCPUs (AMD EPYC).", "Together these used 68 vCPU-minutes."]}}